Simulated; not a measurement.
{"series": "Responses to fields and strains: Wurtzites with 2 Be on cation sites and 2 O on anion sites, in a cell of 48 formula units, stress-free", "what_changes": "the host", "about": "These values are gathered from the members' own records, and the series may have further members that aren't given here. A pair of members is compared in the methods that have both. The methods disagree on it if two put it in opposite orders, each by more than any stated margin, and it's otherwise too close to tell if one is within that margin. Signs are counted likewise. A percentage is null where the mean size is within the margin. Agreement between methods doesn't show that they're right.", "quantities": [{"quantity": "the wurtzite phase's static permittivity along c", "methods_and_checks": [{"for": ["AlN", "Al0.75Sc0.25N", "Al0.67Sc0.33N"], "about": "DFT, for one domain at 0 K, from structures that the learned potential PET-MAD proposed. Each functional has its own relaxations. Against measurements, the static permittivity of stress-free cells in r²SCAN+rVV10 had errors of −35 to +15% (9 values) in AlN and its alloys."}, {"for": ["GaN"], "about": "DFT, for one domain at 0 K, from structures that the learned potential PET-MAD proposed. Each functional has its own relaxations. Against measurements, the static permittivity of stress-free cells in r²SCAN+rVV10 had errors of +0 to +1% (2 values) in GaN."}], "members": [{"member": "AlN", "r²SCAN+rVV10": 9.11, "r²SCAN": 9.12, "PBEsol": 9.77, "LDA": 9.52, "HSE06": 9.1}, {"member": "GaN", "r²SCAN+rVV10": 10.6, "r²SCAN": 10.65, "PBEsol": 11.29, "LDA": 10.8, "HSE06": 10.26}, {"member": "Al0.75Sc0.25N", "r²SCAN+rVV10": 12.08, "r²SCAN": 12.08, "PBEsol": 12.94, "LDA": 12.73, "HSE06": 11.97}, {"member": "Al0.67Sc0.33N", "r²SCAN+rVV10": 13.24, "r²SCAN": 13.18, "PBEsol": 14.3, "LDA": 14.25, "HSE06": 13.03}], "agreement": {"margin": 0.05, "all methods": {"on_each_member's_sign": {"agree": 4, "disagree": 0}, "on_each_pair's_order": {"agree": 6, "disagree": 0}}, "r²SCAN against r²SCAN+rVV10": {"on_each_member's_sign": {"agree": 4, "disagree": 0}, "on_each_pair's_order": {"agree": 6, "disagree": 0}, "mean_difference": 0.0, "mean_absolute_difference_as_percent_of_the_mean_size": 0.3, "mean_absolute_difference_in_changes_between_members_as_percent_of_their_mean_size": 2.5}, "PBEsol against r²SCAN+rVV10": {"on_each_member's_sign": {"agree": 4, "disagree": 0}, "on_each_pair's_order": {"agree": 6, "disagree": 0}, "mean_difference": 0.817, "mean_absolute_difference_as_percent_of_the_mean_size": 7.3, "mean_absolute_difference_in_changes_between_members_as_percent_of_their_mean_size": 9.9}, "LDA against r²SCAN+rVV10": {"on_each_member's_sign": {"agree": 4, "disagree": 0}, "on_each_pair's_order": {"agree": 6, "disagree": 0}, "mean_difference": 0.568, "mean_absolute_difference_as_percent_of_the_mean_size": 5.0, "mean_absolute_difference_in_changes_between_members_as_percent_of_their_mean_size": 19.3}, "HSE06 against r²SCAN+rVV10": {"on_each_member's_sign": {"agree": 4, "disagree": 0}, "on_each_pair's_order": {"agree": 6, "disagree": 0}, "mean_difference": -0.167, "mean_absolute_difference_as_percent_of_the_mean_size": 1.5, "mean_absolute_difference_in_changes_between_members_as_percent_of_their_mean_size": 7.9}}}, {"quantity": "the wurtzite phase's e33, in C/m²", "methods_and_checks": [{"for": ["AlN", "Al0.75Sc0.25N", "Al0.67Sc0.33N"], "about": "DFT, for one domain at 0 K, from structures that the learned potential PET-MAD proposed. Each functional has its own relaxations. Against measurements, the constants e of stress-free cells in r²SCAN+rVV10 had errors of −13 to +24% (14 values) in AlN and its alloys."}, {"for": ["GaN"], "about": "DFT, for one domain at 0 K, from structures that the learned potential PET-MAD proposed. Each functional has its own relaxations. This quantity wasn't checked against measurements in GaN."}], "members": [{"member": "AlN", "r²SCAN+rVV10": 1.53, "r²SCAN": 1.49, "PBEsol": 1.62, "LDA": 1.68, "HSE06": 1.55}, {"member": "GaN", "r²SCAN+rVV10": 0.85, "r²SCAN": 0.79, "PBEsol": 0.79, "LDA": 0.85, "HSE06": 0.83}, {"member": "Al0.75Sc0.25N", "r²SCAN+rVV10": 2.31, "r²SCAN": 2.22, "PBEsol": 2.44, "LDA": 2.58, "HSE06": 2.32}, {"member": "Al0.67Sc0.33N", "r²SCAN+rVV10": 2.62, "r²SCAN": 2.5, "PBEsol": 2.81, "LDA": 3.03, "HSE06": 2.6}], "agreement": {"margin": 0.015, "all methods": {"on_each_member's_sign": {"agree": 4, "disagree": 0}, "on_each_pair's_order": {"agree": 6, "disagree": 0}}, "r²SCAN against r²SCAN+rVV10": {"on_each_member's_sign": {"agree": 4, "disagree": 0}, "on_each_pair's_order": {"agree": 6, "disagree": 0}, "mean_difference": -0.0775, "mean_absolute_difference_as_percent_of_the_mean_size": 4.2, "mean_absolute_difference_in_changes_between_members_as_percent_of_their_mean_size": 4.4}, "PBEsol against r²SCAN+rVV10": {"on_each_member's_sign": {"agree": 4, "disagree": 0}, "on_each_pair's_order": {"agree": 6, "disagree": 0}, "mean_difference": 0.0875, "mean_absolute_difference_as_percent_of_the_mean_size": 6.4, "mean_absolute_difference_in_changes_between_members_as_percent_of_their_mean_size": 13.0}, "LDA against r²SCAN+rVV10": {"on_each_member's_sign": {"agree": 4, "disagree": 0}, "on_each_pair's_order": {"agree": 6, "disagree": 0}, "mean_difference": 0.207, "mean_absolute_difference_as_percent_of_the_mean_size": 11.4, "mean_absolute_difference_in_changes_between_members_as_percent_of_their_mean_size": 22.2}, "HSE06 against r²SCAN+rVV10": {"on_each_member's_sign": {"agree": 4, "disagree": 0}, "on_each_pair's_order": {"agree": 6, "disagree": 0}, "mean_difference": -0.0025, "mean_absolute_difference_as_percent_of_the_mean_size": 1.0, "mean_absolute_difference_in_changes_between_members_as_percent_of_their_mean_size": 2.5}}}, {"quantity": "the wurtzite phase's d33 with its plane clamped, in pm/V", "methods_and_checks": [{"for": ["AlN", "Al0.75Sc0.25N", "Al0.67Sc0.33N"], "about": "DFT, for one domain at 0 K, from structures that the learned potential PET-MAD proposed. Each functional has its own relaxations. Against measurements, the constants d of stress-free cells in r²SCAN+rVV10 had errors of −22 to +28% (9 values) in AlN and its alloys."}, {"for": ["GaN"], "about": "DFT, for one domain at 0 K, from structures that the learned potential PET-MAD proposed. Each functional has its own relaxations. This quantity wasn't checked against measurements in GaN."}], "members": [{"member": "AlN", "r²SCAN+rVV10": 4.04, "r²SCAN": 3.92, "PBEsol": 4.64, "LDA": 4.61, "HSE06": 4.14}, {"member": "GaN", "r²SCAN+rVV10": 2.13, "r²SCAN": 1.99, "PBEsol": 2.1, "LDA": 2.1, "HSE06": 2.09}, {"member": "Al0.75Sc0.25N", "r²SCAN+rVV10": 9.57, "r²SCAN": 9.14, "PBEsol": 11.3, "LDA": 11.67, "HSE06": 9.72}, {"member": "Al0.67Sc0.33N", "r²SCAN+rVV10": 12.88, "r²SCAN": 12.03, "PBEsol": 15.83, "LDA": 17.16, "HSE06": 12.78}], "agreement": {"margin": 0.05, "all methods": {"on_each_member's_sign": {"agree": 4, "disagree": 0}, "on_each_pair's_order": {"agree": 6, "disagree": 0}}, "r²SCAN against r²SCAN+rVV10": {"on_each_member's_sign": {"agree": 4, "disagree": 0}, "on_each_pair's_order": {"agree": 6, "disagree": 0}, "mean_difference": -0.385, "mean_absolute_difference_as_percent_of_the_mean_size": 5.4, "mean_absolute_difference_in_changes_between_members_as_percent_of_their_mean_size": 6.6}, "PBEsol against r²SCAN+rVV10": {"on_each_member's_sign": {"agree": 4, "disagree": 0}, "on_each_pair's_order": {"agree": 6, "disagree": 0}, "mean_difference": 1.31, "mean_absolute_difference_as_percent_of_the_mean_size": 18.6, "mean_absolute_difference_in_changes_between_members_as_percent_of_their_mean_size": 26.7}, "LDA against r²SCAN+rVV10": {"on_each_member's_sign": {"agree": 4, "disagree": 0}, "on_each_pair's_order": {"agree": 6, "disagree": 0}, "mean_difference": 1.73, "mean_absolute_difference_as_percent_of_the_mean_size": 24.4, "mean_absolute_difference_in_changes_between_members_as_percent_of_their_mean_size": 38.3}, "HSE06 against r²SCAN+rVV10": {"on_each_member's_sign": {"agree": 4, "disagree": 0}, "on_each_pair's_order": {"agree": 6, "disagree": 0}, "mean_difference": 0.0275, "mean_absolute_difference_as_percent_of_the_mean_size": 1.4, "mean_absolute_difference_in_changes_between_members_as_percent_of_their_mean_size": 2.4}}}, {"quantity": "the wurtzite phase's thickness coupling kt², in %", "methods_and_checks": [{"for": ["AlN", "Al0.75Sc0.25N", "Al0.67Sc0.33N"], "about": "DFT, for one domain at 0 K, from structures that the learned potential PET-MAD proposed. Each functional has its own relaxations. Against measurements, the coupling of stress-free cells in r²SCAN+rVV10 had errors of −4 to +94% (7 values) in AlN and its alloys."}, {"for": ["GaN"], "about": "DFT, for one domain at 0 K, from structures that the learned potential PET-MAD proposed. Each functional has its own relaxations. This quantity wasn't checked against measurements in GaN."}], "members": [{"member": "AlN", "r²SCAN+rVV10": 7.1, "r²SCAN": 6.7, "PBEsol": 8.0, "LDA": 8.4, "HSE06": 7.4}, {"member": "GaN", "r²SCAN+rVV10": 1.9, "r²SCAN": 1.6, "PBEsol": 1.6, "LDA": 1.8, "HSE06": 1.9}, {"member": "Al0.75Sc0.25N", "r²SCAN+rVV10": 17.1, "r²SCAN": 16.0, "PBEsol": 19.4, "LDA": 21.1, "HSE06": 17.6}, {"member": "Al0.67Sc0.33N", "r²SCAN+rVV10": 22.3, "r²SCAN": 20.5, "PBEsol": 26.0, "LDA": 29.2, "HSE06": 22.3}], "agreement": {"margin": 0.15, "all methods": {"on_each_member's_sign": {"agree": 4, "disagree": 0}, "on_each_pair's_order": {"agree": 6, "disagree": 0}}, "r²SCAN against r²SCAN+rVV10": {"on_each_member's_sign": {"agree": 4, "disagree": 0}, "on_each_pair's_order": {"agree": 6, "disagree": 0}, "mean_difference": -0.9, "mean_absolute_difference_as_percent_of_the_mean_size": 7.4, "mean_absolute_difference_in_changes_between_members_as_percent_of_their_mean_size": 7.3}, "PBEsol against r²SCAN+rVV10": {"on_each_member's_sign": {"agree": 4, "disagree": 0}, "on_each_pair's_order": {"agree": 6, "disagree": 0}, "mean_difference": 1.65, "mean_absolute_difference_as_percent_of_the_mean_size": 14.9, "mean_absolute_difference_in_changes_between_members_as_percent_of_their_mean_size": 18.8}, "LDA against r²SCAN+rVV10": {"on_each_member's_sign": {"agree": 4, "disagree": 0}, "on_each_pair's_order": {"agree": 6, "disagree": 0}, "mean_difference": 3.02, "mean_absolute_difference_as_percent_of_the_mean_size": 25.4, "mean_absolute_difference_in_changes_between_members_as_percent_of_their_mean_size": 33.3}, "HSE06 against r²SCAN+rVV10": {"on_each_member's_sign": {"agree": 4, "disagree": 0}, "on_each_pair's_order": {"agree": 6, "disagree": 0}, "mean_difference": 0.2, "mean_absolute_difference_as_percent_of_the_mean_size": 1.7, "mean_absolute_difference_in_changes_between_members_as_percent_of_their_mean_size": 2.5}}}, {"quantity": "the wurtzite phase's C33, in GPa", "methods_and_checks": [{"for": ["AlN", "Al0.75Sc0.25N", "Al0.67Sc0.33N"], "about": "DFT, for one domain at 0 K, from structures that the learned potential PET-MAD proposed. Each functional has its own relaxations. Against measurements, the stiffness of stress-free cells in r²SCAN+rVV10 had errors of −16 to +14% (19 values) in AlN and its alloys."}, {"for": ["GaN"], "about": "DFT, for one domain at 0 K, from structures that the learned potential PET-MAD proposed. Each functional has its own relaxations. Against measurements, the stiffness of stress-free cells in r²SCAN+rVV10 had errors of −2 to +5% (5 values) in GaN."}], "members": [{"member": "AlN", "r²SCAN+rVV10": 380.0, "r²SCAN": 379.0, "PBEsol": 349.0, "LDA": 365.0, "HSE06": 376.0}, {"member": "GaN", "r²SCAN+rVV10": 399.0, "r²SCAN": 394.0, "PBEsol": 377.0, "LDA": 404.0, "HSE06": 396.0}, {"member": "Al0.75Sc0.25N", "r²SCAN+rVV10": 241.0, "r²SCAN": 243.0, "PBEsol": 216.0, "LDA": 221.0, "HSE06": 239.0}, {"member": "Al0.67Sc0.33N", "r²SCAN+rVV10": 203.0, "r²SCAN": 208.0, "PBEsol": 178.0, "LDA": 177.0, "HSE06": 203.0}], "agreement": {"margin": 1.5, "all methods": {"on_each_member's_sign": {"agree": 4, "disagree": 0}, "on_each_pair's_order": {"agree": 6, "disagree": 0}}, "r²SCAN against r²SCAN+rVV10": {"on_each_member's_sign": {"agree": 4, "disagree": 0}, "on_each_pair's_order": {"agree": 6, "disagree": 0}, "mean_difference": 0.25, "mean_absolute_difference_as_percent_of_the_mean_size": 1.1, "mean_absolute_difference_in_changes_between_members_as_percent_of_their_mean_size": 4.5}, "PBEsol against r²SCAN+rVV10": {"on_each_member's_sign": {"agree": 4, "disagree": 0}, "on_each_pair's_order": {"agree": 6, "disagree": 0}, "mean_difference": -25.8, "mean_absolute_difference_as_percent_of_the_mean_size": 8.4, "mean_absolute_difference_in_changes_between_members_as_percent_of_their_mean_size": 3.7}, "LDA against r²SCAN+rVV10": {"on_each_member's_sign": {"agree": 4, "disagree": 0}, "on_each_pair's_order": {"agree": 6, "disagree": 0}, "mean_difference": -14.0, "mean_absolute_difference_as_percent_of_the_mean_size": 5.4, "mean_absolute_difference_in_changes_between_members_as_percent_of_their_mean_size": 13.5}, "HSE06 against r²SCAN+rVV10": {"on_each_member's_sign": {"agree": 4, "disagree": 0}, "on_each_pair's_order": {"agree": 6, "disagree": 0}, "mean_difference": -2.25, "mean_absolute_difference_as_percent_of_the_mean_size": 0.7, "mean_absolute_difference_in_changes_between_members_as_percent_of_their_mean_size": 1.8}}}]}